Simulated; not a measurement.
{"formula": "BaPdTe", "space_group": "I4_1md", "property": "Seebeck coefficient against doping and temperature", "of": {"carriers": "holes"}, "method": {"name": "Boltzmann equation at a constant relaxation time, on r²SCAN's bands with spin–orbit coupling and without rVV10", "program": "The DFT code and BoltzTraP2 26.3.1", "known_error": "In our tests on 18 doped crystals with gaps under 1 eV in r²SCAN, it missed 76 measured coefficients by 24 μV/K in the median, and nine in ten by under 100. Our checks add no k-points between the lines that a note describes, so a value can occasionally be off by several times what they show, above all where many bands cross near an edge, as in a supercell."}, "notes": ["Each mass is that of one parabolic band with as many holes and the same conductivity or Seebeck coefficient. Those are of the holes alone, and count the undoped crystal's own among them.", "The values without an axis are for grains of all orientations side by side.", "While one sign of carrier conducts, the coefficient depends on how the relaxation time changes with energy, and not on its length. The second set of values has scattering in proportion to the density of states, which in doped crystals missed measurements by more, nearly always falling short, and sometimes had the wrong sign.", "The highest power factor is sought among the dopings of 10¹⁷ to 10²¹ per cm³ that give the coefficient the carriers' own sign, and leave the Fermi level within 0.5 eV of the gap.", "Doping only moves the Fermi level in the static crystal's bands, which is crude at 10²¹ per cm³. Phonon drag and polarons are left out, and whether the crystal can be so doped or so heated isn't calculated.", "The remaining notes are on the crystal's structure and ground state.", "Without spin–orbit coupling, a narrow gap in r²SCAN+rVV10 of a compound of Sb, Te, Hg or Tl can be too wide as well as too narrow."], "caution": "Some of these results are doubtful; see the notes after them.", "structure": {"cell": {"a": 4.625, "c": 16.292}, "sites": [["Ba", "4a", 0, 0, 0], ["Pd", "4a", 0, 0, 0.4178], ["Te", "4a", 0, 0, 0.584]], "relaxed_in": "r²SCAN+rVV10", "starting_structure": "a calculated one from the Alexandria database"}, "values": {"net_doping_per_cm3": [1e+18, 1e+19, 1e+20, 1e+21], "seebeck_coefficient_microvolt_per_K": {"300 K": [552, 355, 170, 54], "600 K": [574, 450, 258, 97], "900 K": [192, 365, 307, 130]}, "seebeck_coefficient_with_scattering_by_density_of_states_microvolt_per_K": {"300 K": [507, 310, null, 24], "600 K": [237, 385, 198, 50], "900 K": [-81, 147, 242, 80]}, "seebeck_coefficient_by_axis_microvolt_per_K": {"a": {"300 K": [625, 427, 228, 71], "600 K": [555, 504, 308, 123], "900 K": [75, 333, 347, 159]}, "c": {"300 K": [null, null, 150, 38], "600 K": [585, 422, 230, 70], "900 K": [318, 393, 274, 94]}}, "conductivity_over_relaxation_time_1e18_per_ohm_m_s": {"300 K": [0.069, 0.69, 6.5, 49], "600 K": [0.066, 0.58, 5.6, 45], "900 K": [0.46, 0.7, 4.8, 40]}, "conductivity_over_relaxation_time_by_axis_1e18_per_ohm_m_s": {"a": {"300 K": [0.021, 0.21, 2.5, 36], "600 K": [0.035, 0.3, 3.1, 34], "900 K": [0.36, 0.48, 3.2, 32]}, "c": {"300 K": [null, null, 14, 74], "600 K": [0.13, 1.1, 11, 65], "900 K": [0.66, 1.1, 8.0, 55]}}, "undoped_seebeck_coefficient_microvolt_per_K": {"300 K": null, "600 K": 224, "900 K": 157}, "undoped_seebeck_coefficient_with_scattering_by_density_of_states_microvolt_per_K": {"300 K": -955, "600 K": -330, "900 K": -107}, "undoped_seebeck_coefficient_by_axis_microvolt_per_K": {"a": {"300 K": -630, "600 K": -36, "900 K": 33}, "c": {"300 K": null, "600 K": 456, "900 K": 298}}, "undoped_conductivity_over_relaxation_time_1e18_per_ohm_m_s": {"300 K": 2e-05, "600 K": 0.028, "900 K": 0.45}, "undoped_conductivity_over_relaxation_time_by_axis_1e18_per_ohm_m_s": {"a": {"300 K": 1.3e-05, "600 K": 0.02, "900 K": 0.36}, "c": {"300 K": null, "600 K": 0.045, "900 K": 0.63}}, "undoped_carriers_of_each_sign_per_cm3": {"300 K": 140000000000000.0, "600 K": 3.3e+17, "900 K": 6.1e+18}, "fermi_level_below_the_valence_band_top_eV": {"300 K": [-0.11, -0.05, 0.03, 0.18], "600 K": [-0.27, -0.15, -0.02, 0.16], "900 K": [-0.31, -0.26, -0.1, 0.13]}, "conductivity_mass_in_electron_masses": {"300 K": [0.41, 0.41, 0.43, 0.58], "600 K": [0.49, 0.49, 0.5, 0.63], "900 K": [0.58, 0.58, 0.59, 0.71]}, "seebeck_mass_in_electron_masses": {"300 K": [1.6, 1.6, 1.6, 1.8], "600 K": [1.7, 1.7, 1.7, 1.7], "900 K": [1.7, 1.7, 1.7, 1.7]}, "highest_power_factor_over_relaxation_time_1e10_W_per_m_K2_s": {"300 K": 20, "600 K": 49, "900 K": 71}, "doping_at_that_power_factor_per_cm3": {"300 K": 2e+20, "600 K": 4e+20, "900 K": 6e+20}, "seebeck_coefficient_at_that_power_factor_microvolt_per_K": {"300 K": 130, "600 K": 153, "900 K": 168}, "gap_of_these_bands_eV": 0.61}, "ground_state": {"method": "r²SCAN+rVV10", "program": "dft", "energy_above_hull_meV_per_atom": 60, "magnetic_order": "none"}, "notes_on_the_results": {"notes": ["The undoped crystal's own electrons and holes change the coefficient by 10 μV/K or more up to 10¹⁸ per cm³ at 600 K and up to 10¹⁹ at 900 K, and the second set's often at heavier doping and lower temperature too. Those values hang on the gap, and on giving electrons and holes the same relaxation time. r²SCAN usually makes a gap too narrow. HSE06 gives these bands a gap of 1.08 eV.", "The bands have a gap of 0.61 eV, against a gap of 0.61 eV without spin–orbit coupling.", "Within 0.3 eV of their top, the valence bands have maxima at Γ (one valley), at a point near k = (0.38, 0, 1) (4 valleys, in one spin–orbit branch, 0.02 eV lower) and at a point near k = (0.38, 0, 1) (4 valleys, in one spin–orbit branch, 0.06 eV lower). Here k is in the reciprocal axes of the conventional cell. Valleys with a barrier of under 15 meV between them count as one. Where the coupling parts the spins, a valley that is named for a point may lie beside it. Where two bands cross, the interpolation can make the crossing look like a valley.", "The sums count the calculated bands' states within 1.2 eV of the band edges, with BoltzTraP2's limit on the Fermi function's argument (fd._FD_XMAX) set to 60. For the second set, our script finds the mean squared velocity at each energy in bins of 0.005 meV, on up to eight randomly shifted k-meshes.", "BoltzTraP2 interpolated the bands from 1,512 k-points that symmetry leaves distinct, and misses further points near the edges by about 1 meV. The crystal's lattice planes lie up to 8.1 Å apart, so each k-point near a band edge was put on a line of 12 across the zone, at right angles to those planes. As a check, the sums were repeated with lines of half as many, and with a Fourier series that is smoother from one line to the next, each time with other random shifts. That changes the given tables of Seebeck coefficients and conductivities by 5% or less, with a coefficient's size taken as at least 86 μV/K and at most 500. Any that it changes by over 5%, or doesn't give, is null, as is an axis's coefficient wherever its conductivity is. So is any mass or power factor that rests on one, or itself changes by over 10%, or whose best doping isn't settled.", "The undoped values hang on the gap, and the coefficient above all on the assumption that electrons and holes have the same relaxation time. At 600 and 900 K the two sets disagree even in its sign, so the bands alone don't settle it. At 300 K they hold only for a perfect crystal, since a real one's defects can outnumber so few carriers.", "The remaining notes are on the crystal's structure and ground state.", "Another structure of this formula, one from Alexandria in space group P6_3/mmc, lies 11 meV per atom below the crystal."]}, "run_times": {"this_property": ["r²SCAN single point, 2 runs (6 atoms): 8 s (75 k-points) and 12 s (243 k-points) on 4 vCPUs (AMD EPYC).", "r²SCAN single point with band energies, 2 runs (6 atoms, 147 k-points): 10 s (bands at 9 k-points) and 23 s (bands at 87 k-points) on 4 vCPUs (AMD EPYC).", "r²SCAN+SOC single point with band energies, 4 runs (6 atoms, 100 k-points): from 7 s (bands at 30 k-points) to 33 s (bands at 124 k-points) on 16 vCPUs, summing to 73 s.", "r²SCAN+SOC single point with band energies, 5 runs (6 atoms, 100 k-points): from 2.0 min to 5.5 min (both of those: bands at 225 k-points) on 4 vCPUs (Intel Xeon), summing to 20 min.", "BoltzTraP2, band interpolation and Boltzmann transport, 3 runs (6 atoms, 10 bands): from 36 s to 68 s (both of those: 1,512 irreducible k-points) on 4 vCPUs (AMD EPYC), summing to 2.6 min.", "BoltzTraP2, band interpolation and search for valleys (6 atoms, 10 bands, 390 irreducible k-points): 11 s on 4 vCPUs (AMD EPYC).", "Together these used 1.9 vCPU-hours."]}}